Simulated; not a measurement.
{"formula": "BaSrAg2In2", "space_group": "P-3m1", "property": "plasma frequency and Fermi velocity", "method": {"name": "r²SCAN", "program": "The DFT code and BoltzTraP2 26.3.1", "known_error": "In our tests on 28 metals, its plasma frequencies missed the measured ones by 13% in the median and were mostly too high, most of all in the magnets Fe and FeSn, at 1.7 and 2.6 times the measured."}, "notes": ["BoltzTraP2 interpolated the bands from 558 irreducible k-points. The sums over the Fermi surface are at 300 K, without spin–orbit coupling. The plasma frequency is Drude's, unscreened. All electrons are taken to have one mean free path λ, which isn't calculated. Correlations that make electrons heavier are left out.", "These are the figures of the magnetic order that is given, and can change much with that order."], "caution": "The crystal's structure or ground state is in some doubt; see the notes after the results.", "values": {"plasma_frequency_eV": 3.88, "rms_fermi_velocity_1e5_m_per_s": 5.41, "resistivity_times_mean_free_path_1e-16_ohm_m2": 19.6, "lowest_plasma_frequency_eV": 1.74, "highest_plasma_frequency_eV": 4.59, "resistivity_times_mean_free_path_along_best_axis_1e-16_ohm_m2": 13.9, "resistivity_times_mean_free_path_along_worst_axis_1e-16_ohm_m2": 103}, "structure": {"cell": {"a": 4.913, "c": 8.786}, "sites": [["Ba", "1a", 0, 0, 0], ["Sr", "1b", 0, 0, 0.5], ["Ag", "2d", "1/3", "2/3", 0.2789], ["In", "2d", "1/3", "2/3", 0.7269]], "relaxed_in": "r²SCAN", "starting_structure": "a calculated one from the Alexandria database"}, "ground_state": {"method": "r²SCAN", "program": "dft", "energy_above_hull_meV_per_atom": 79, "magnetic_order": "antiferromagnetic"}, "notes_on_the_results": {"notes": ["The plasma frequency is 4.59 eV in the ab plane and 1.74 along c, with a root mean square of 3.88. On their own k-mesh, these sums have 0.60 states per eV and atom at the Fermi level.", "The resistivity times λ is 13.9 × 10⁻¹⁶ Ω m² in the ab plane and 103 along c, with a harmonic mean of 19.6.", "The remaining notes are on the crystal's structure and ground state.", "Only some starts reach its moments, and DFT often gives such a metal moments that the real one lacks, so this one's may not be real."]}, "run_times": {"this_property": ["r²SCAN single point with band energies, 7 runs (12 atoms, 288 k-points, spin-polarised): from 15 s (bands at 27 k-points) to 2.2 min (bands at 320 k-points) on 16 vCPUs (AMD EPYC), summing to 7.9 min.", "BoltzTraP2, band interpolation and Boltzmann transport, 4 runs (12 atoms): from 9 s (18 bands, 27 irreducible k-points) to 14 s (20 bands, 558 irreducible k-points) on 4 vCPUs (AMD EPYC), summing to 43 s.", "Together these used 2.2 vCPU-hours."]}}